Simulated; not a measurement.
{"formula": "La2MgSb4", "space_group": "P-4m2", "property": "relaxed structure and formation energy", "method": {"name": "r²SCAN+rVV10", "program": "dft"}, "notes": ["A learned potential took the relaxation's first steps, and DFT finished it. No distortion of lower symmetry was looked for, except any that an order of spins or orbitals brings, so the crystal may be unstable against one.", "The values with spin–orbit coupling rest on a further run, with no atom moved. All the others leave it out.", "The hull is built from a list of measured and predicted phases of these elements, in the same method. Most of those were relaxed by a learned potential and then loosely by DFT, which in a few left the potential's cell as it was.", "The states at the Fermi level are averaged over about 0.1 eV.", "A label such as Sb1 counts that element's sites, in the structure's order.", "The formation energy is relative to double hcp La, hcp Mg and rhombohedral Sb.", "Our list of phases has no other structure of this formula, so none was compared."], "structure": {"cell": {"a": 4.334, "c": 11.385}, "sites": [["La", "2g", 0, 0.5, 0.2667], ["Mg", "1a", 0, 0, 0], ["Sb", "1c", 0.5, 0.5, 0.5], ["Sb", "1d", 0, 0, 0.5], ["Sb", "2g", 0, 0.5, 0.8368]], "relaxed_in": "r²SCAN+rVV10", "before_relaxation": {"source": "a calculated one, made by putting other elements into a structure from the Materials Project or the Crystallography Open Database and relaxing it with the learned potential PET-OMat", "space_group": "P-4m2", "cell": {"a": 4.378, "c": 11.301}, "sites": [["La", "2g", 0, 0.5, 0.2664], ["Mg", "1a", 0, 0, 0], ["Sb", "1c", 0.5, 0.5, 0.5], ["Sb", "1d", 0, 0, 0.5], ["Sb", "2g", 0, 0.5, 0.8342]]}}, "values": {"formation_energy_eV_per_atom": -0.989, "energy_above_hull_meV_per_atom": 30, "cohesive_energy_eV_per_atom": 4.05, "band_gap_eV": 0.0, "states_at_fermi_level_per_eV_per_atom": 0.22, "unenhanced_sommerfeld_coefficient_mJ_per_K2_per_mol_of_atoms": 0.52, "density_g_per_cm3": 6.13, "volume_Å3_per_atom": 30.55, "magnetic_order": "none", "formation_energy_with_spin_orbit_eV_per_atom": -0.993, "band_gap_with_spin_orbit_eV": 0.0, "states_at_fermi_level_with_spin_orbit_per_eV_per_atom": 0.21, "dimensions_of_bonding": 3, "is_polar": false, "nearest_neighbours_Å": {"Mg–Sb": 2.85, "Sb–Sb": 3.06, "La–Sb": 3.28}, "neighbours": {"La": "8 Sb (4 at 3.28 and 4 at 3.43 Å) and 2 Mg at 3.73 Å", "Mg": "4 Sb at 2.85 Å and 4 La at 3.73 Å", "Sb1": "4 Sb at 3.06 Å and 4 La at 3.43 Å", "Sb2": "4 Sb at 3.06 Å and 4 La at 3.43 Å", "Sb3": "2 Mg at 2.85 Å (99° apart) and 4 La at 3.28 Å"}, "lowest_mixture_of_other_formulas": [{"formula": "La3Mg2Sb6", "space_group": "C2/m", "share_of_atoms": 0.786, "formation_energy_eV_per_atom": -1.012, "structure_is_by_analogy": true}, {"formula": "LaSb2", "space_group": "Cmce", "share_of_atoms": 0.214, "formation_energy_eV_per_atom": -1.043, "structure_is_from": "the Materials Project"}], "energy_above_that_mixture_meV_per_atom": 30}, "notes_on_the_results": {"notes": ["The relaxed crystal is itself among the listed phases, one built by analogy with a form of La₂ZnSb₄.", "No moments survive from a start with parallel spins. The first, coarse run had moments, which died in the relaxation.", "It has no gap, as the valence and conduction bands overlap, by at least 0.40 eV.", "With spin–orbit coupling it has no gap, as the valence and conduction bands overlap by at least 0.52 eV. Without it there is none, as they overlap by at least 0.40 eV. The two overlaps come from different k-points, so a change in them needn't all be the coupling's."], "on_the_method": {"known_error": "On compounds with a large volume per atom in our tests, it missed measured formation enthalpies by 0.06 eV per atom and volumes by 1.7% on average. Its competing phases and elements may have used any of our builds. Put on one zero, their energies agreed within 0.13 meV per atom in nine of ten, but about one magnetic run in fifty ended in another state."}}, "run_times": {"relaxation_and_ground_state": ["r²SCAN+rVV10 single point, 4 runs (7 atoms): from 9 s (144 k-points, light settings) to 26 s (144 k-points, spin-polarised, light settings) on 4 vCPUs (Intel Xeon), summing to 72 s.", "r²SCAN+rVV10 relaxation, 3 runs (7 atoms): from 25 s to 65 s (both of those: 196 k-points, spin-polarised, 6 steps) on 4 vCPUs, summing to 2.1 min.", "r²SCAN+rVV10 single point with band energies, 2 runs (7 atoms, 200 k-points): 11 s (bands at 7 k-points) and 31 s (bands at 121 k-points) on 4 vCPUs (Intel Xeon 6975P-C).", "r²SCAN+rVV10 single point with band energies (7 atoms, 200 k-points, bands at 335 k-points): 14 s on 16 vCPUs (AMD EPYC).", "r²SCAN+rVV10 single point with band energies (7 atoms, 200 k-points, bands at 10 k-points): 3 s on one H100 GPU.", "r²SCAN+rVV10 single point with density of states (7 atoms, 147 k-points, 1,176-point k-mesh for the density of states): 27 s on 4 vCPUs (Intel Xeon Platinum 8488C).", "r²SCAN+rVV10+SOC single point with density of states (7 atoms, 147 k-points, 1,176-point k-mesh for the density of states): 75 s on 4 vCPUs (Intel Xeon 6975P-C).", "r²SCAN+rVV10+SOC single point with band energies (7 atoms, 147 k-points, bands at 11 k-points): 79 s on 4 vCPUs (Intel Xeon Platinum 8259CL).", "Together these used 32 vCPU-minutes and 3 s of an H100."]}}